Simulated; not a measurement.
{"formula": "MnTiVSe4", "space_group": "Cm", "property": "electronic permittivity and Born charges", "method": {"name": "HSE06 perturbation theory, with the ions held, on the structure from r²SCAN, in its magnetic order and averaged over that order's domains", "program": "dft", "known_error": "In our tests of HSE06 on 15 magnetic insulators, beside four in which it gave no value or didn't finish, the electronic permittivity was typically 6% from the measured one, and no crystal's mean error was much over 10%, except in two compounds of Eu, whose values were 20 and 51% too high."}, "notes": ["The indices and the reflectance, at normal incidence, hold well below the gap and above the vibrations, and the polarisability is by Clausius and Mossotti's relation. A single permittivity is a mean over directions, and the single index and the reflectance follow from the mean electronic permittivity. The principal indices are listed lowest first, and the birefringence is their spread.", "Tensors have x along a and y in the plane of a and b, and a Born tensor is that of the atom at its site's listed position, with a row for each direction of the field. An element's sites are numbered in the structure's order.", "The structure's stability wasn't tested in HSE06.", "The remaining notes are on the crystal's structure and ground state.", "r²SCAN can choose the wrong magnetic order, or give one to a crystal that really has none."], "caution": "Some of these results are doubtful; see the notes after them.", "values": {"electronic_permittivity": 12.2, "refractive_index": 3.49, "principal_refractive_indices": [3.164, 3.41, 3.854], "birefringence": 0.69, "reflectance_below_the_gap": 0.307, "electronic_polarisability_Å3_per_formula_unit": 26.8, "electronic_permittivity_tensor": [[10.1, 0, -0.4], [0, 14.9, 0], [-0.4, 0, 11.5]], "born_charges_e": [{"site": "Mn", "mean": 2.76, "tensor": [[3.33, 0, 1.11], [0, 2.52, 0], [0.95, 0, 2.43]]}, {"site": "Ti", "mean": 4.99, "tensor": [[3.27, 0, -0.62], [0, 7.75, 0], [-0.44, 0, 3.95]]}, {"site": "V", "mean": -0.02, "tensor": [[-0.02, 0, -0.2], [0, -0.54, 0], [0.04, 0, 0.49]]}, {"site": "Se1", "mean": -1.02, "tensor": [[-1.46, 0, 0.06], [0, -0.47, 0], [-0.07, 0, -1.12]]}, {"site": "Se2", "mean": -2.23, "tensor": [[-2.61, 0, 0.58], [0, -2.26, 0], [0.4, 0, -1.82]]}, {"site": "Se3", "mean": -2.59, "tensor": [[-1.93, 0, -0.26], [0, -3.81, 0], [-0.1, 0, -2.04]]}, {"site": "Se4", "mean": -1.89, "tensor": [[-0.58, 0, -0.67], [0, -3.19, 0], [-0.79, 0, -1.89]]}]}, "structure": {"cell": {"a": 13.708, "b": 3.642, "c": 6.355, "beta": 116}, "sites": [["Mn", "2a", 0, 0, 0], ["Ti", "2a", 0.259, 0, 0.294], ["V", "2a", 0.7516, 0, 0.7144], ["Se", "2a", 0.1247, 0, 0.4533], ["Se", "2a", 0.3674, 0, 0.0229], ["Se", "2a", 0.6435, 0, 0.9753], ["Se", "2a", 0.8863, 0, 0.5362]], "relaxed_in": "r²SCAN", "starting_structure": "a calculated one from the Open Quantum Materials Database"}, "ground_state": {"method": "r²SCAN", "program": "dft", "energy_above_hull_meV_per_atom": 0, "magnetic_order": "antiferromagnetic"}, "notes_on_the_results": {"notes": ["Those differ slightly, which adds to the error of any difference between the runs, and can by itself fail a check.", "The field's first k-mesh was too coarse, so HSE06's response is from a finer one.", "Where the gap without exact exchange is narrow or closed, as it is here, HSE06's electronic permittivity can be far off.", "The remaining notes are on the crystal's structure and ground state.", "In its magnetic order, a distortion shifts atoms by up to 0.01 Å, which is averaged out in the structure that is given.", "Calculated moments can open a gap as narrow as this crystal's in one that is really a metal, as r²SCAN's do in TaSe₂, though a real gap may also be wider."]}, "run_times": {"this_property": ["HSE06 single point (14 atoms, 36 k-points, spin-polarised): 72 s on 16 vCPUs (AMD EPYC).", "HSE06 DFPT permittivity and Born charges with their ground state (14 atoms, 36 k-points, spin-polarised): 2.1 h on 32 vCPUs (Intel Xeon).", "PBEsol+U single point, 8 runs (14 atoms, spin-polarised): from 14 s (3×3×3 k-mesh, light settings) to 35 s (48 k-points) on 4 vCPUs (AMD EPYC), summing to 3.1 min.", "PBEsol+U single point (14 atoms, 150 k-points, spin-polarised): 17 s on 16 vCPUs (AMD EPYC).", "PBEsol+U search for the lowest filling of the orbitals, 2 runs (14 atoms, 8 k-points, spin-polarised, light settings): 8 to 11 s each on 4 vCPUs (AMD EPYC).", "PBEsol+U single point with band energies, 2 runs (14 atoms, 150 k-points, spin-polarised): 59 s (bands at 59 k-points) and 90 s (bands at 259 k-points) on 16 vCPUs.", "HSE06 DFPT permittivity and Born charges with their ground state (14 atoms, 120 k-points, further k-points of its own for the field's response, spin-polarised): 2.0 h on 32 vCPUs (AMD EPYC).", "Together these used 133 vCPU-hours."]}}